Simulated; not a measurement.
{"formula": "Au(SeO3)Cl", "space_group": "P-1", "property": "point defect", "of": {"defect": "O vacancy", "site": ["O", "2i", 0.3447, 0.6468, 0.0502]}, "method": {"name": "HSE06 supercell at one k-point, with the atoms held where r²SCAN+rVV10 left them after a search in PBEsol, and corrected for its size", "program": "VASP 6.6.1, with our DFT code for the band gap and the permittivities, and pydefect 0.10.1 for the correction", "known_error": "Seven anion vacancies' levels were 0.5 eV from measured ones on average."}, "notes": ["VASP then ran HSE06 on three of the defect's structures and on the perfect cell, with the atoms held. Those are the states that were stable in r²SCAN or might become so, and the hybrid hasn't tested any other charge. The valence-band top is the perfect cell's highest level, moved by r²SCAN's step from its k-point to the true top, and the gap of 2.8 eV is HSE06's by our DFT code. These values leave out spin–orbit coupling, which hardly changes the ground state's gap.", "The remaining notes are on the crystal's structure and ground state.", "In our tests on compounds of Rh, Ir, Pd, Pt or Au with oxygen or a halogen, the gap in r²SCAN+rVV10 was typically 30 to 50% narrower than HSE06's, which may itself be too wide."], "caution": "Some of these results are doubtful; see the notes after them.", "structure": {"cell": {"a": 4.171, "b": 9.725, "c": 10.543, "alpha": 80.25, "beta": 87.65, "gamma": 86.92}, "sites": [["Au", "1a", 0, 0, 0], ["Au", "1b", 0, 0, 0.5], ["Au", "2i", 0.003, 0.5801, 0.1864], ["Se", "2i", 0.2212, 0.7134, 0.8982], ["Se", "2i", 0.3072, 0.1337, 0.7263], ["Cl", "2i", 0.2719, 0.1992, 0.432], ["Cl", "2i", 0.357, 0.497, 0.654], ["O", "2i", 0.0288, 0.7628, 0.2457], ["O", "2i", 0.0864, 0.0043, 0.6831], ["O", "2i", 0.0695, 0.3982, 0.1261], ["O", "2i", 0.0886, 0.1706, 0.0699], ["O", "2i", 0.3447, 0.6468, 0.0502], ["O", "2i", 0.3766, 0.0459, 0.8788]], "relaxed_in": "r²SCAN+rVV10", "starting_structure": "a measured one from the Crystallography Open Database"}, "values": {"host_band_gap_eV": 2.75, "stable_charges": [2, 0], "further_charges_may_be_stable": true, "transition_levels": [{"charges": "+2/0", "above_valence_band_eV": 0.56, "below_conduction_band_eV": 2.19}]}, "ground_state": {"method": "r²SCAN+rVV10", "program": "our DFT code", "energy_above_hull_meV_per_atom": 0, "magnetic_order": "none"}, "notes_on_the_results": {"notes": ["Charges from +2 to 0 were calculated, in a supercell of 72 atoms whose images lie 10.8 Å apart. There, at one mean-value k-point, away from Γ, VASP relaxed nine defect structures with PBEsol, and then, with r²SCAN+rVV10, the best at each charge that the defect held. A relaxation stops, often at its first step in the second functional, once it is predicted to gain under 4 meV more in the first or 8 meV in the second, and that gain is counted. One that runs out of steps may have up to 50 meV left. The size correction (after Kumagai and Oba) uses a static permittivity of 4.0 to 8.3 by axis. Of three sites it is on the one that is lowest at a charge of +2, by 0.58 and 0.59 eV in PBEsol. Its other charges were started only there, and on another site its levels may differ. Of the six sites that O has, only three were calculated.", "As the Fermi level rises through the gap, the defect's charge goes from +2 to 0. (+2/0) lies 0.56 eV above the valence-band top and 2.19 eV below the conduction-band bottom. It takes more than one electron at once, but there the charge +1 lies 0.06 eV higher, so near that a negative U isn't shown. No negative state was found to be stable in the gap.", "Counting from the valence-band top, the study from r²SCAN+rVV10's energies, in the same gap, has (+2/+1) at 0.46 eV; (+1/0) at 0.65 eV.", "At a charge of +2, its nearest Se (at first 1.71 Å away) moves about 0.6 Å outwards, and its nearest Au (at first 2.03 Å away) moves about 0.4 Å outwards. At a charge of 0, its nearest Se (at first 1.71 Å away) moves about 0.4 Å inwards, and its nearest Au (at first 2.03 Å away) moves about 0.1 Å inwards.", "At a charge of +1, HSE06 leaves a force of 1.3 eV/Å, net of any in the perfect cell, on an atom of a localised state that misses being stable by 0.06 eV, so that state might gain up to some tenths of an eV by relaxing.", "No run was made at a negative charge, since the search stops where PBEsol shows no level of the defect's own for more electrons, so such a state isn't ruled out.", "HSE06 often makes so wide a gap too narrow, by a few tenths of an eV or, in the widest, by over 2 eV, so levels may lie further from one edge or both than is given, and one just inside the true gap may be missed."]}, "run_times": {"this_property": ["Our DFT code, r²SCAN single point (24 atoms, 24 k-points): 25 s on 4 vCPUs (AMD EPYC).", "Our DFT code, r²SCAN single point (24 atoms, 96 k-points): 20 s on 16 vCPUs (AMD EPYC).", "Our DFT code, r²SCAN single point with band energies, 3 runs (24 atoms, 24 k-points): from 13 s (bands at 30 k-points) to 21 s (bands at 109 k-points) on 16 vCPUs (AMD EPYC), summing to 54 s.", "Our DFT code, HSE06 single point with band energies (24 atoms, 24 k-points, bands at 1 k-point): 4.6 min on 16 vCPUs (Intel Xeon).", "Our DFT code, r²SCAN single point with band energies (24 atoms, 56 k-points, bands at 4 k-points): 14 s on 16 vCPUs (Intel Xeon).", "Our DFT code, r²SCAN DFPT Γ-point phonons, permittivity and Born charges with their ground state (24 atoms, 40 k-points, further k-points of its own for the field's response): 4.0 min on 16 vCPUs (Intel Xeon).", "pydefect, finite-size charge corrections, 10 runs: 2 to 4 s each on 4 vCPUs, summing to 23 s.", "Its runs, timed or not, include those on the perfect crystal, and the semilocal search for the defect's structures."]}}